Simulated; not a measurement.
{"formula": "Ba2Pt4GaGe3", "space_group": "P-4m2", "property": "plasma frequency and Fermi velocity", "method": {"name": "r²SCAN", "program": "The DFT code and BoltzTraP2 26.3.1", "known_error": "In our tests on 28 metals, its plasma frequencies missed the measured ones by 13% in the median and were mostly too high, most of all in the magnets Fe and FeSn, at 1.7 and 2.6 times the measured."}, "notes": ["BoltzTraP2 interpolated the bands from 105 irreducible k-points. The sums over the Fermi surface are at 300 K, without spin–orbit coupling. The plasma frequency is Drude's, unscreened. All electrons are taken to have one mean free path λ, which isn't calculated. Correlations that make electrons heavier are left out."], "structure": {"cell": {"a": 4.516, "c": 10.266}, "sites": [["Ba", "2g", 0, 0.5, 0.2524], ["Pt", "1a", 0, 0, 0], ["Pt", "1b", 0.5, 0.5, 0], ["Pt", "2g", 0, 0.5, 0.6215], ["Ga", "1c", 0.5, 0.5, 0.5], ["Ge", "1d", 0, 0, 0.5], ["Ge", "2g", 0, 0.5, 0.8807]], "relaxed_in": "r²SCAN", "starting_structure": "a calculated one from the Alexandria database"}, "values": {"plasma_frequency_eV": 4.07, "rms_fermi_velocity_1e5_m_per_s": 4.88, "resistivity_times_mean_free_path_1e-16_ohm_m2": 15.3, "lowest_plasma_frequency_eV": 3.03, "highest_plasma_frequency_eV": 4.5, "resistivity_times_mean_free_path_along_best_axis_1e-16_ohm_m2": 12.1, "resistivity_times_mean_free_path_along_worst_axis_1e-16_ohm_m2": 33.1}, "ground_state": {"method": "r²SCAN", "program": "dft", "energy_above_hull_meV_per_atom": 52, "magnetic_order": "none"}, "notes_on_the_results": {"notes": ["The plasma frequency is 4.50 eV in the ab plane and 3.03 along c, with a root mean square of 4.07. On their own k-mesh, these sums have 0.56 states per eV and atom at the Fermi level.", "The resistivity times λ is 12.1 × 10⁻¹⁶ Ω m² in the ab plane and 33.1 along c, with a harmonic mean of 15.3."]}, "run_times": {"this_property": ["r²SCAN single point with band energies (10 atoms, 216 k-points, bands at 50 k-points): 30 s on 4 vCPUs (AMD EPYC).", "r²SCAN single point with band energies, 2 runs (10 atoms, 216 k-points): 17 s (bands at 105 k-points) and 41 s (bands at 320 k-points) on 16 vCPUs (AMD EPYC).", "BoltzTraP2, band interpolation and Boltzmann transport, 2 runs (10 atoms, 8 bands): 4 s (50 irreducible k-points) and 4 s (105 irreducible k-points) on 4 vCPUs (Intel Xeon).", "Together these used 18 vCPU-minutes."]}}